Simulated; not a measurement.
{"material": "PdPb₂ on Si(110)", "family": "metallic compounds on silicon and germanium", "design": {"semiconductor": "Si", "face": "(110)", "contact": "PdPb2"}, "name": "PdPb₂ on Si(110)", "semiconductor": "Si", "semiconductor_face": "(110)", "contact": "PdPb2", "contact_structure": "relaxed from COD 1524520", "contact_space_group": "I4/mcm", "spin": "none, so any magnetic order is left out", "terminating_element": null, "segregated_element": null, "method": "Periodic cells of alternating semiconductor and contact, each with two interfaces and its own orientation of the contact, which takes the strain. The learned potential PET-MAD chose each cell's endings and arrangement. Our DFT code then relaxed all but the semiconductor's middle in r²SCAN (PAW, 480 eV). A barrier joins r²SCAN's Fermi level to the bulk's HSE06 band edges through the electrostatic potential in that middle, with spin–orbit coupling in the valence edge. It and the interface energy are means of the cell's two interfaces. The interface energy is against the bulk semiconductor and the strained contact, whose strain energy is the learned potential's, at the chemical potentials given, which are in the middle of any range that is left free, and against the pure element for any added atoms. That with no reservoir has each cell at the potentials that favour it least, of those that the two crystals allow. A relaxation has settled once its forces are under 0.12 eV/Å and the next step promises under 0.03 eV, or once they are under 0.35 eV/Å and two steps have gained under 0.03 eV.", "check_against_measurements": {"summary": "This method failed its comparison with measurements on such contacts. Against published barriers of 12 compound contacts on Si and Ge, half of them sputtered nitrides and most with one reading, it was 0.30 eV off (root mean square). The difference between two contacts was 0.36 eV off, which is worse than the 0.26 eV of predicting none, and had the right sign in only 7 of 18 pairs that differ by 0.2 eV or more. Three of the nitrides, including the worst miss, had an amorphous layer at the interface, which the calculation lacks, but it fails without them too. SiGe and interface energies are unchecked. So these values are this method's, and aren't known to be a real contact's.", "properties": {}}, "notes": ["with one cell, the barrier is that of the arrangement found, and another search could give a different one", "every interface is clean and at 0 K; the search lets the outer 3 to 4 Å of each crystal mix, which for a reactive metal can take up most or all of the contact, as that may be only 11 Å thick", "the search is short and can miss the lowest arrangement, and the barriers have no image lowering or band bending", "the k-mesh is shifted to leave out the zone's centre, so states at a band's very edge aren't sampled; a negative barrier means that the Fermi level lies in the band, and its size is rough", "VASP supplied the band edges' small steps from the k-mesh to the true extrema, and the spin–orbit shift"], "electron_barrier_eV": 0.66, "hole_barrier_eV": 0.46, "hse06_band_gap_eV": 1.12, "interface_energy_J_per_m2": 0.56, "interface_energy_with_no_reservoir_J_per_m2": 0.75, "values_are": "means over the cells", "cells_without_a_result": 0, "barrier_standard_error_eV": 0.14, "barrier_standard_error_is": "from the 0.14 eV by which such a contact's cells usually scatter", "chemical_potentials_against_the_elements_eV": {"Si": 0.0, "Pd": -0.33, "Pb": -0.17}, "cells": [{"contact_face": "(101)", "contact_strains_percent": [3.5, -3.9], "area_angstrom2": 62.8, "formula": "Pb21Pd15Si75", "electron_barrier_eV": 0.66, "hole_barrier_eV": 0.46, "interface_energy_J_per_m2": 0.56, "rough_electron_barriers_at_the_semiconductors_upper_and_lower_faces_from_the_field_in_its_middle_eV": [0.59, 0.72], "k_mesh": [4, 4, 1], "largest_force_eV_per_angstrom": 0.054, "relaxation_settled": true, "thickest_mixed_layer_angstrom": 0.3, "contact_atoms": 36, "contact_atoms_over_3.6_angstrom_from_the_semiconductors": 18, "structure_from_the_learned_potential": {"lattice_angstrom": [[3.846, 5.44, 0.0], [-7.693, 5.44, 0.0], [-3.134, 1.096, 36.886]], "species": ["Pb", "Pb", "Pd", "Pd", "Pb", "Pb", "Pb", "Pd", "Pd", "Si", "Si", "Pd", "Si", "Si", "Si", "Si", "Si", "Si", "Si", "Si", "Si", "Si", "Si", "Si", "Si", "Si", "Si", "Si", "Si", "Si", "Si", "Si", "Si", "Si", "Si", "Si", "Si", "Si", "Si", "Si", "Si", "Si", "Si", "Si", "Si", "Si", "Si", "Si", "Si", "Si", "Si", "Si", "Si", "Si", "Si", "Si", "Si", "Si", "Si", "Si", "Si", "Si", "Si", "Si", "Si", "Si", "Si", "Si", "Si", "Si", "Si", "Si", "Si", "Si", "Si", "Si", "Si", "Si", "Si", "Si", "Si", "Si", "Si", "Si", "Si", "Pd", "Pd", "Pd", "Pb", "Pb", "Pd", "Pb", "Pb", "Pb", "Pb", "Pd", "Pd", "Pb", "Pb", "Pb", "Pb", "Pd", "Pd", "Pb", "Pb", "Pb", "Pb", "Pd", "Pd", "Pb", "Pb"], "cartesian_positions_angstrom": [[-4.43, 9.213, -14.359], [-2.323, 3.873, -14.192], [0.517, 3.242, -13.585], [-1.203, 8.461, -13.467], [-5.978, 5.984, -13.349], [0.692, 6.276, -13.062], [-3.004, 6.514, -12.391], [-3.572, 9.465, -11.696], [-0.614, 1.552, -11.629], [1.92, 2.974, -11.434], [-0.345, 3.954, -11.403], [-2.797, 3.451, -11.183], [-1.364, 8.668, -11.083], [-3.81, 10.846, -9.78], [-2.001, 1.469, -9.712], [-5.698, 6.746, -9.695], [-3.76, 5.28, -9.699], [0.005, 5.443, -9.596], [-1.875, 6.841, -9.559], [-3.869, 9.563, -7.759], [-5.734, 8.123, -7.747], [-1.92, 2.71, -7.704], [0.025, 4.045, -7.704], [-3.828, 4.092, -7.656], [-1.938, 8.205, -7.656], [-1.917, 6.804, -5.762], [-5.765, 6.808, -5.784], [-1.919, 1.356, -5.776], [-3.843, 5.457, -5.752], [0.0, 0.001, -5.791], [0.007, 5.428, -5.782], [-3.846, 4.08, -3.846], [-3.846, 9.519, -3.846], [0.0, 4.08, -3.846], [-1.923, 8.159, -3.846], [1.923, 2.72, -3.846], [-1.923, 2.72, -3.846], [-1.923, 6.8, -1.923], [-5.77, 6.8, -1.923], [-1.923, 1.36, -1.923], [-3.846, 5.44, -1.923], [0.0, 0.0, -1.923], [0.0, 5.44, -1.923], [-3.846, 4.08, 0.0], [-3.846, 9.519, 0.0], [0.0, 4.08, 0.0], [-1.923, 8.159, 0.0], [1.923, 2.72, 0.0], [-1.923, 2.72, 0.0], [-1.923, 6.8, 1.923], [-5.77, 6.8, 1.923], [-1.923, 1.36, 1.923], [-3.846, 5.44, 1.923], [0.0, 0.0, 1.923], [0.0, 5.44, 1.923], [-3.846, 4.08, 3.846], [-3.846, 9.519, 3.846], [0.0, 4.08, 3.846], [-1.923, 8.159, 3.846], [1.923, 2.72, 3.846], [-1.923, 2.72, 3.846], [-1.921, 6.796, 5.77], [-5.782, 6.786, 5.781], [-1.924, 1.368, 5.764], [-3.85, 5.436, 5.794], [-0.016, -0.01, 5.771], [0.007, 5.443, 5.764], [-3.876, 9.472, 7.667], [-1.912, 2.75, 7.671], [-1.93, 8.163, 7.686], [0.011, 4.096, 7.693], [1.896, 2.686, 7.723], [-3.853, 4.085, 7.742], [0.024, 5.513, 9.576], [-1.897, 1.397, 9.592], [-1.92, 6.832, 9.618], [-3.899, 10.769, 9.626], [-5.817, 6.721, 9.647], [-3.823, 5.42, 9.736], [-1.862, 2.896, 11.435], [-3.923, 9.38, 11.573], [0.005, 4.345, 11.584], [-1.905, 8.121, 11.599], [0.979, 2.153, 11.674], [-3.868, 4.15, 11.784], [-4.365, 6.922, 11.908], [-0.928, 0.806, 12.195], [1.881, 3.809, 13.07], [-1.107, 6.06, 13.509], [-6.493, 5.526, 13.848], [-3.696, 4.981, 14.021], [-2.133, 2.388, 14.371], [-3.991, 7.836, 14.68], [0.624, 3.308, 15.787], [-1.207, 8.681, 16.011], [0.298, 6.187, 16.288], [-5.402, 6.157, 16.496], [-2.471, 5.408, 16.723], [3.187, 5.534, 16.722], [-4.194, 8.127, 18.224], [-2.305, 2.616, 18.218], [0.612, 1.941, 18.535], [-1.331, 7.314, 18.599], [-5.397, 4.834, 19.038], [0.354, 4.822, 18.911], [-2.686, 5.64, 20.58], [3.128, 5.58, 20.458], [-2.954, 8.55, 20.924], [-1.083, 3.016, 20.839], [-0.043, 7.821, 21.23], [-5.744, 7.808, 21.161]]}, "structure_relaxed_in_r2scan": {"lattice_angstrom": [[3.846, 5.44, 0.0], [-7.693, 5.44, 0.0], [-3.129, 1.093, 36.901]], "species": ["Pb", "Pb", "Pd", "Pd", "Pb", "Pb", "Pb", "Pd", "Pd", "Si", "Si", "Pd", "Si", "Si", "Si", "Si", "Si", "Si", "Si", "Si", "Si", "Si", "Si", "Si", "Si", "Si", "Si", "Si", "Si", "Si", "Si", "Si", "Si", "Si", "Si", "Si", "Si", "Si", "Si", "Si", "Si", "Si", "Si", "Si", "Si", "Si", "Si", "Si", "Si", "Si", "Si", "Si", "Si", "Si", "Si", "Si", "Si", "Si", "Si", "Si", "Si", "Si", "Si", "Si", "Si", "Si", "Si", "Si", "Si", "Si", "Si", "Si", "Si", "Si", "Si", "Si", "Si", "Si", "Si", "Si", "Si", "Si", "Si", "Si", "Si", "Pd", "Pd", "Pd", "Pb", "Pb", "Pd", "Pb", "Pb", "Pb", "Pb", "Pd", "Pd", "Pb", "Pb", "Pb", "Pb", "Pd", "Pd", "Pb", "Pb", "Pb", "Pb", "Pd", "Pd", "Pb", "Pb"], "cartesian_positions_angstrom": [[-4.466, 9.202, -14.342], [-2.356, 3.87, -14.222], [0.465, 3.274, -13.55], [-1.2, 8.367, -13.449], [-6.063, 5.985, -13.418], [0.733, 6.297, -13.063], [-3.065, 6.481, -12.417], [-3.609, 9.473, -11.671], [-0.636, 1.547, -11.614], [1.889, 2.959, -11.447], [-0.419, 3.936, -11.386], [-2.869, 3.486, -11.171], [-1.421, 8.614, -11.089], [-3.79, 10.855, -9.742], [-2.0, 1.439, -9.692], [-5.68, 6.738, -9.674], [-3.726, 5.329, -9.671], [0.004, 5.432, -9.587], [-1.864, 6.832, -9.517], [-3.85, 9.563, -7.741], [-5.719, 8.132, -7.736], [-1.912, 2.697, -7.703], [0.031, 4.029, -7.694], [-3.803, 4.1, -7.658], [-1.912, 8.215, -7.633], [-1.904, 6.802, -5.756], [-5.757, 6.807, -5.78], [-1.913, 1.354, -5.772], [-3.834, 5.458, -5.751], [0.009, 0.004, -5.785], [0.014, 5.424, -5.782], [-3.846, 4.08, -3.846], [-3.846, 9.519, -3.846], [0.0, 4.08, -3.846], [-1.923, 8.159, -3.846], [1.923, 2.72, -3.846], [-1.923, 2.72, -3.846], [-1.923, 6.8, -1.923], [-5.77, 6.8, -1.923], [-1.923, 1.36, -1.923], [-3.846, 5.44, -1.923], [0.0, 0.0, -1.923], [0.0, 5.44, -1.923], [-3.846, 4.08, 0.0], [-3.846, 9.519, 0.0], [0.0, 4.08, 0.0], [-1.923, 8.159, 0.0], [1.923, 2.72, 0.0], [-1.923, 2.72, 0.0], [-1.923, 6.8, 1.923], [-5.77, 6.8, 1.923], [-1.923, 1.36, 1.923], [-3.846, 5.44, 1.923], [0.0, 0.0, 1.923], [0.0, 5.44, 1.923], [-3.846, 4.08, 3.846], [-3.846, 9.519, 3.846], [0.0, 4.08, 3.846], [-1.923, 8.159, 3.846], [1.923, 2.72, 3.846], [-1.923, 2.72, 3.846], [-1.92, 6.796, 5.769], [-5.78, 6.783, 5.776], [-1.923, 1.367, 5.764], [-3.847, 5.431, 5.794], [-0.014, -0.011, 5.767], [0.006, 5.441, 5.762], [-3.875, 9.463, 7.656], [-1.908, 2.741, 7.677], [-1.927, 8.159, 7.688], [0.01, 4.094, 7.685], [1.894, 2.68, 7.714], [-3.848, 4.084, 7.744], [0.019, 5.51, 9.559], [-1.897, 1.379, 9.595], [-1.918, 6.834, 9.623], [-3.9, 10.748, 9.62], [-5.823, 6.72, 9.637], [-3.821, 5.418, 9.717], [-1.911, 2.9, 11.435], [-3.925, 9.398, 11.597], [-0.032, 4.3, 11.544], [-1.894, 8.142, 11.6], [1.007, 2.179, 11.68], [-3.888, 4.167, 11.781], [-4.35, 6.918, 11.872], [-0.945, 0.836, 12.23], [1.868, 3.846, 13.112], [-1.012, 6.049, 13.524], [-6.454, 5.56, 13.822], [-3.633, 4.989, 14.025], [-2.111, 2.432, 14.387], [-3.982, 7.84, 14.645], [0.618, 3.277, 15.795], [-1.189, 8.67, 16.024], [0.322, 6.174, 16.258], [-5.466, 6.174, 16.491], [-2.483, 5.459, 16.693], [3.187, 5.551, 16.689], [-4.214, 8.165, 18.206], [-2.319, 2.626, 18.215], [0.568, 1.973, 18.536], [-1.349, 7.33, 18.587], [-5.369, 4.879, 19.051], [0.344, 4.841, 18.88], [-2.664, 5.646, 20.63], [3.115, 5.577, 20.442], [-2.959, 8.565, 20.912], [-1.066, 2.995, 20.85], [-0.049, 7.837, 21.204], [-5.744, 7.835, 21.155]]}}], "notes_on_the_results": {"notes": ["the search could add or remove atoms at the chemical potentials given, as if from a reservoir, and the interface energy includes what that gained; had the two crystals been their only source, with pure elements left over, the same cells would give 0.75 J/m², or less if those elements reacted in turn"]}, "run_times": ["structure search with the learned potential PET-MAD (111 atoms): 678 s on 16 vCPUs (AMD EPYC).", "r²SCAN relaxation in our DFT code (111 atoms): 58 s on 16 vCPUs (AMD EPYC).", "r²SCAN single point in our DFT code (111 atoms): 229 s on 16 vCPUs (AMD EPYC)."]}